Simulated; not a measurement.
{"material": "Pt(111) on MgSiN₂(010) (β-NaFeO₂ structure)", "family": "metal films on covalent crystals", "design": {"metal": "Pt(111)", "substrate": "MgSiN2(010)"}, "interface": "Pt(111) on MgSiN₂(010) (β-NaFeO₂ structure)", "metal_structure": "fcc", "model": "A clean film on a clean face, at 0 K. It is strained to a common cell with at least six of its atoms to a layer, and never to a smaller one or a multiple of that, even where the two lattices match, so it usually meets the face at many different sites. The work of adhesion is the work to part them, or twice the metal's surface energy if that is less. The contact angle follows from it by the Young–Dupré equation.", "method": "r²SCAN+rVV10 with PAW at 450 eV, in the DFT code. The learned potential PET-MAD searched for the face's reconstruction and the film's placing, and DFT relaxed the lowest that it found, with the ceramic's lower half held and the film's outer layers rigid. There is no dipole correction. Each material's crystal and surface energy, and an insulator's band edges, were calculated once beforehand, and aren't among this design's timed runs.", "check_against_measurements": {"summary": "This method failed its check. The work of adhesion was compared with published wetting, mostly read at second hand. Nearly all is of liquid drops, whose works were divided by 0.78, the median ratio of the liquids' measured tensions to the calculated surface energies. On 27 pairs, changes were 0.65 J/m² off, where 0.45 was allowed and predicting none gives 0.61, and the values were 0.7 J/m² too high on average, perhaps because the measured faces were oxidised. Changes of metal on one crystal were 0.44 off, against 0.70, and changes of crystal 0.92, against 0.36. The angle was not scored, and the height and the barrier are unchecked. Only six of the listed crystals were compared, and no film of Sb, Bi or a compound.", "properties": {}}, "work_of_adhesion_J_per_m2": 2.25, "work_to_part_J_per_m2": 2.25, "work_to_part_before_sides_relax_J_per_m2": 3.43, "work_to_part_by_PET_MAD_J_per_m2": 1.63, "given_back_as_sides_relax_J_per_m2": {"film": 0.46, "ceramic": 0.72}, "contact_angle_degrees": 86, "metal_surface_energy_J_per_m2": 2.1, "ceramic_surface_energy_mean_of_both_faces_J_per_m2": 2.35, "first_layer_above_highest_ceramic_atom_angstrom": 2.0, "first_layer_to_nearest_ceramic_atom": {"Pt–N": {"least_angstrom": 2.02, "mean_angstrom": 2.64, "film_atoms": 15, "film_atoms_near_the_least": 8, "near_means_within_angstrom": 0.35}, "Pt–Si": {"least_angstrom": 2.31, "mean_angstrom": 2.93, "film_atoms": 15, "film_atoms_near_the_least": 4, "near_means_within_angstrom": 0.35}, "Pt–Mg": {"least_angstrom": 2.58, "mean_angstrom": 3.03, "film_atoms": 15, "film_atoms_near_the_least": 9, "near_means_within_angstrom": 0.35}}, "in_the_top_angstrom_of_a_cell_of_the_bare_face": "2 N, 1 Mg and 1 Si", "area_angstrom2": 104.8, "film_principal_strains": [0.0585, -0.0107], "angle_as_laid_between_film_shortest_in_plane_bond_and_face_shortest_repeat_degrees": 14.8, "k_mesh": [3, 3, 1], "electron_barrier_with_HSE06_edges_eV": 3.48, "ceramic_HSE06_gap_on_its_mesh_eV": 5.58, "barrier_range_over_the_middle_atoms_eV": 0.32, "barrier_definition": "The bulk's HSE06 conduction edge, lined up on the electrostatic potential at the slab's middle atoms, less the slab's r²SCAN+rVV10 Fermi level. The range is the span of those atoms' line-ups. That span is between single sites of a thin, relaxed slab, and isn't the mean's error. In 173 test designs the innermost atoms alone moved the mean by at most about 0.25 eV.", "bulk_HSE06_and_r2SCAN_edges_seconds_on_16_CPUs": 57, "crystals": ["MgSiN₂ is indexed in Pna21, with a = 5.263 Å, b = 6.444 Å, c = 4.979 Å, as DFT relaxed it. It started from the Materials Project's entry mp-3677, which PET-MAD relaxed first."], "structure_relaxed_by_PET_MAD": {"cell_angstrom": [[9.957, 0.0, 0.0], [0.0, 10.526, 0.0], [0.0, 0.0, 31.392]], "elements": ["N", "N", "N", "N", "Si", "Si", "Si", "Si", "Mg", "Mg", "Mg", "Mg", "N", "N", "N", "N", "N", "N", "N", "N", "Mg", "Mg", "Mg", "Mg", "Si", "Si", "Si", "Si", "N", "N", "N", "N", "N", "N", "N", "N", "Si", "Si", "Si", "Si", "Mg", "Mg", "Mg", "Mg", "N", "N", "N", "N", "N", "N", "N", "N", "Mg", "Mg", "Mg", "Mg", "Si", "Si", "Si", "Si", "N", "N", "N", "N", "N", "N", "N", "N", "Si", "Si", "Si", "Si", "Mg", "Mg", "Mg", "Mg", "N", "N", "N", "N", "N", "N", "N", "N", "Mg", "Mg", "Mg", "Mg", "Si", "Si", "Si", "Si", "N", "N", "N", "N", "N", "N", "N", "N", "Si", "Si", "Si", "Si", "Mg", "Mg", "Mg", "Mg", "N", "N", "N", "N", "N", "N", "N", "N", "Mg", "Mg", "Mg", "Mg", "Si", "Si", "Si", "Si", "N", "N", "N", "N", "Pt", "Pt", "Pt", "Pt", "Pt", "Pt", "Pt", "Pt", "Pt", "Pt", "Pt", "Pt", "Pt", "Pt", "Pt", "Pt", "Pt", "Pt", "Pt", "Pt", "Pt", "Pt", "Pt", "Pt", "Pt", "Pt", "Pt", "Pt", "Pt", "Pt", "Pt", "Pt", "Pt", "Pt", "Pt", "Pt", "Pt", "Pt", "Pt", "Pt", "Pt", "Pt", "Pt", "Pt", "Pt", "Pt", "Pt", "Pt", "Pt", "Pt", "Pt", "Pt", "Pt", "Pt", "Pt", "Pt", "Pt", "Pt", "Pt", "Pt"], "positions_angstrom": [[2.018, 3.154, 5.5], [2.018, 8.417, 5.5], [6.996, 3.154, 5.5], [6.996, 8.417, 5.5], [2.571, 4.611, 5.992], [2.571, 9.874, 5.992], [7.55, 4.611, 5.992], [7.55, 9.874, 5.992], [4.971, 3.083, 5.652], [4.971, 8.346, 5.652], [9.95, 3.083, 5.652], [9.95, 8.346, 5.652], [4.196, 4.98, 5.897], [4.196, 10.244, 5.897], [9.175, 4.98, 5.897], [9.175, 10.244, 5.897], [1.711, 0.272, 7.119], [1.711, 5.535, 7.119], [6.69, 0.272, 7.119], [6.69, 5.535, 7.119], [2.439, 2.146, 7.232], [2.439, 7.409, 7.232], [7.418, 2.146, 7.232], [7.418, 7.409, 7.232], [9.936, 0.374, 7.292], [9.936, 5.637, 7.292], [4.957, 0.374, 7.292], [4.957, 5.637, 7.292], [4.533, 2.058, 7.475], [4.533, 7.321, 7.475], [9.512, 2.058, 7.475], [9.512, 7.321, 7.475], [4.533, 4.689, 8.716], [4.533, 9.952, 8.716], [9.511, 4.689, 8.716], [9.511, 9.952, 8.716], [0.003, 2.996, 8.892], [0.003, 8.259, 8.892], [4.982, 2.996, 8.892], [4.982, 8.259, 8.892], [2.423, 4.809, 8.953], [2.423, 10.072, 8.953], [7.402, 4.809, 8.953], [7.402, 10.072, 8.953], [1.733, 2.875, 9.087], [1.733, 8.138, 9.087], [6.712, 2.875, 9.087], [6.712, 8.138, 9.087], [4.22, 2.374, 10.322], [4.22, 7.638, 10.322], [9.198, 2.374, 10.322], [9.198, 7.638, 10.322], [4.919, 0.445, 10.502], [4.919, 5.708, 10.502], [9.898, 0.445, 10.502], [9.898, 5.708, 10.502], [2.49, 2.261, 10.52], [2.49, 7.524, 10.52], [7.469, 2.261, 10.52], [7.469, 7.524, 10.52], [2.043, 0.573, 10.713], [2.043, 5.836, 10.713], [7.022, 0.573, 10.713], [7.022, 5.836, 10.713], [2.059, 3.198, 11.939], [2.05, 8.462, 11.935], [7.022, 3.211, 11.931], [7.015, 8.476, 11.929], [2.493, 4.893, 12.122], [2.49, 10.152, 12.127], [7.466, 4.9, 12.137], [7.468, 10.163, 12.133], [4.912, 3.087, 12.154], [4.899, 8.342, 12.159], [9.903, 3.057, 12.154], [9.891, 8.324, 12.152], [4.219, 5.035, 12.316], [4.217, 10.294, 12.32], [9.195, 4.987, 12.325], [9.197, 10.262, 12.323], [1.721, 0.217, 13.56], [1.714, 5.501, 13.54], [6.722, 0.279, 13.554], [6.715, 5.548, 13.558], [2.44, 2.144, 13.731], [2.397, 7.426, 13.735], [7.429, 2.215, 13.731], [7.396, 7.483, 13.731], [-0.007, 0.327, 13.766], [-0.012, 5.596, 13.758], [4.997, 0.395, 13.742], [4.988, 5.654, 13.748], [4.552, 2.076, 13.972], [4.504, 7.334, 13.99], [9.533, 2.024, 13.969], [9.493, 7.283, 13.946], [4.532, 4.693, 15.11], [4.532, 9.988, 15.126], [9.531, 4.639, 15.182], [9.475, 9.884, 15.165], [9.994, 2.96, 15.386], [9.895, 8.2, 15.385], [5.037, 3.06, 15.355], [4.973, 8.332, 15.366], [2.482, 4.731, 15.275], [2.471, 9.984, 15.33], [7.411, 4.896, 15.454], [7.397, 10.132, 15.43], [1.758, 2.866, 15.566], [1.658, 8.115, 15.574], [6.762, 2.976, 15.531], [6.688, 8.233, 15.533], [4.274, 2.477, 16.81], [4.152, 7.811, 16.813], [9.237, 2.221, 16.769], [9.068, 7.408, 16.72], [4.817, 0.41, 16.97], [4.591, 5.691, 16.958], [10.025, 0.293, 16.919], [10.121, 5.587, 16.936], [2.552, 2.193, 16.942], [2.455, 7.466, 16.948], [7.499, 2.273, 16.922], [7.344, 7.474, 16.931], [2.164, 0.514, 17.008], [2.287, 5.75, 17.004], [6.87, 0.697, 17.075], [6.658, 5.915, 17.073], [4.776, 3.392, 18.769], [2.221, 2.722, 19.167], [9.627, 1.892, 19.038], [7.149, 0.62, 19.11], [6.278, 5.801, 19.074], [2.678, 5.39, 19.05], [0.109, 4.535, 19.317], [7.505, 3.481, 18.977], [6.823, 8.488, 18.998], [4.212, 8.629, 18.824], [1.648, 7.911, 19.077], [9.136, 7.016, 18.984], [4.536, 0.726, 19.53], [2.002, 10.569, 19.036], [9.368, 9.65, 19.217], [6.529, 2.613, 21.346], [3.875, 2.229, 21.492], [1.296, 1.342, 21.405], [8.629, 0.627, 21.401], [7.398, 5.458, 21.421], [4.732, 4.814, 21.133], [1.958, 4.247, 21.444], [9.176, 3.362, 21.477], [8.094, 8.278, 21.417], [5.438, 7.493, 21.272], [2.786, 6.904, 21.381], [10.014, 6.312, 21.378], [6.076, 10.265, 21.441], [3.439, 9.594, 21.315], [0.791, 9.091, 21.445], [8.214, 2.23, 23.626], [5.558, 1.529, 23.626], [2.903, 0.827, 23.626], [0.248, 0.125, 23.626], [8.877, 5.038, 23.626], [6.222, 4.336, 23.626], [3.567, 3.634, 23.626], [0.912, 2.932, 23.626], [9.541, 7.844, 23.626], [6.886, 7.143, 23.626], [4.231, 6.441, 23.626], [1.575, 5.739, 23.626], [7.55, 9.95, 23.626], [4.894, 9.248, 23.626], [2.239, 8.546, 23.626], [5.116, 3.166, 25.892], [2.46, 2.464, 25.892], [9.762, 1.763, 25.892], [7.107, 1.061, 25.892], [5.78, 5.973, 25.892], [3.124, 5.271, 25.892], [0.469, 4.57, 25.892], [7.771, 3.868, 25.892], [6.443, 8.78, 25.892], [3.788, 8.078, 25.892], [1.133, 7.377, 25.892], [8.435, 6.675, 25.892], [4.452, 0.359, 25.892], [1.797, 10.184, 25.892], [9.099, 9.482, 25.892]]}, "structure_relaxed_by_DFT": {"cell_angstrom": [[9.957, 0.0, 0.0], [0.0, 10.526, 0.0], [0.0, 0.0, 31.392]], "elements": ["N", "N", "N", "N", "Si", "Si", "Si", "Si", "Mg", "Mg", "Mg", "Mg", "N", "N", "N", "N", "N", "N", "N", "N", "Mg", "Mg", "Mg", "Mg", "Si", "Si", "Si", "Si", "N", "N", "N", "N", "N", "N", "N", "N", "Si", "Si", "Si", "Si", "Mg", "Mg", "Mg", "Mg", "N", "N", "N", "N", "N", "N", "N", "N", "Mg", "Mg", "Mg", "Mg", "Si", "Si", "Si", "Si", "N", "N", "N", "N", "N", "N", "N", "N", "Si", "Si", "Si", "Si", "Mg", "Mg", "Mg", "Mg", "N", "N", "N", "N", "N", "N", "N", "N", "Mg", "Mg", "Mg", "Mg", "Si", "Si", "Si", "Si", "N", "N", "N", "N", "N", "N", "N", "N", "Si", "Si", "Si", "Si", "Mg", "Mg", "Mg", "Mg", "N", "N", "N", "N", "N", "N", "N", "N", "Mg", "Mg", "Mg", "Mg", "Si", "Si", "Si", "Si", "N", "N", "N", "N", "Pt", "Pt", "Pt", "Pt", "Pt", "Pt", "Pt", "Pt", "Pt", "Pt", "Pt", "Pt", "Pt", "Pt", "Pt", "Pt", "Pt", "Pt", "Pt", "Pt", "Pt", "Pt", "Pt", "Pt", "Pt", "Pt", "Pt", "Pt", "Pt", "Pt", "Pt", "Pt", "Pt", "Pt", "Pt", "Pt", "Pt", "Pt", "Pt", "Pt", "Pt", "Pt", "Pt", "Pt", "Pt", "Pt", "Pt", "Pt", "Pt", "Pt", "Pt", "Pt", "Pt", "Pt", "Pt", "Pt", "Pt", "Pt", "Pt", "Pt"], "positions_angstrom": [[2.018, 3.154, 5.5], [2.018, 8.417, 5.5], [6.996, 3.154, 5.5], [6.996, 8.417, 5.5], [2.571, 4.611, 5.992], [2.571, 9.874, 5.992], [7.55, 4.611, 5.992], [7.55, 9.874, 5.992], [4.971, 3.083, 5.652], [4.971, 8.346, 5.652], [9.95, 3.083, 5.652], [9.95, 8.346, 5.652], [4.196, 4.98, 5.897], [4.196, 10.244, 5.897], [9.175, 4.98, 5.897], [9.175, 10.244, 5.897], [1.711, 0.272, 7.119], [1.711, 5.535, 7.119], [6.69, 0.272, 7.119], [6.69, 5.535, 7.119], [2.439, 2.146, 7.232], [2.439, 7.409, 7.232], [7.418, 2.146, 7.232], [7.418, 7.409, 7.232], [9.936, 0.374, 7.292], [9.936, 5.637, 7.292], [4.957, 0.374, 7.292], [4.957, 5.637, 7.292], [4.533, 2.058, 7.475], [4.533, 7.321, 7.475], [9.512, 2.058, 7.475], [9.512, 7.321, 7.475], [4.533, 4.689, 8.716], [4.533, 9.952, 8.716], [9.511, 4.689, 8.716], [9.511, 9.952, 8.716], [0.003, 2.996, 8.892], [0.003, 8.259, 8.892], [4.982, 2.996, 8.892], [4.982, 8.259, 8.892], [2.423, 4.809, 8.953], [2.423, 10.072, 8.953], [7.402, 4.809, 8.953], [7.402, 10.072, 8.953], [1.733, 2.875, 9.087], [1.733, 8.138, 9.087], [6.712, 2.875, 9.087], [6.712, 8.138, 9.087], [4.22, 2.374, 10.322], [4.22, 7.638, 10.322], [9.198, 2.374, 10.322], [9.198, 7.638, 10.322], [4.919, 0.445, 10.502], [4.919, 5.708, 10.502], [9.898, 0.445, 10.502], [9.898, 5.708, 10.502], [2.49, 2.261, 10.52], [2.49, 7.524, 10.52], [7.469, 2.261, 10.52], [7.469, 7.524, 10.52], [2.043, 0.573, 10.713], [2.043, 5.836, 10.713], [7.022, 0.573, 10.713], [7.022, 5.836, 10.713], [2.059, 3.196, 11.944], [2.049, 8.461, 11.938], [7.018, 3.21, 11.934], [7.011, 8.475, 11.931], [2.496, 4.892, 12.117], [2.491, 10.152, 12.124], [7.468, 4.899, 12.13], [7.468, 10.161, 12.128], [4.915, 3.086, 12.142], [4.901, 8.343, 12.147], [9.908, 3.056, 12.141], [9.895, 8.325, 12.138], [4.224, 5.032, 12.314], [4.22, 10.291, 12.318], [9.199, 4.981, 12.318], [9.199, 10.257, 12.317], [1.724, 0.22, 13.558], [1.719, 5.504, 13.535], [6.724, 0.282, 13.55], [6.722, 5.554, 13.553], [2.446, 2.14, 13.725], [2.401, 7.425, 13.728], [7.435, 2.213, 13.722], [7.402, 7.482, 13.721], [-0.004, 0.326, 13.752], [-0.008, 5.593, 13.746], [4.998, 0.394, 13.735], [4.994, 5.653, 13.739], [4.554, 2.075, 13.967], [4.503, 7.331, 13.983], [9.532, 2.022, 13.956], [9.491, 7.279, 13.932], [4.539, 4.691, 15.099], [4.521, 9.987, 15.118], [9.532, 4.635, 15.167], [9.473, 9.882, 15.147], [9.996, 2.956, 15.369], [9.895, 8.201, 15.362], [5.042, 3.059, 15.342], [4.966, 8.332, 15.351], [2.492, 4.717, 15.25], [2.463, 9.991, 15.328], [7.42, 4.899, 15.436], [7.405, 10.131, 15.407], [1.762, 2.862, 15.554], [1.656, 8.122, 15.553], [6.768, 2.986, 15.515], [6.682, 8.24, 15.514], [4.277, 2.477, 16.798], [4.149, 7.806, 16.806], [9.238, 2.209, 16.746], [9.061, 7.396, 16.686], [4.832, 0.411, 16.956], [4.59, 5.677, 16.944], [10.019, 0.285, 16.904], [10.133, 5.58, 16.912], [2.553, 2.188, 16.932], [2.451, 7.458, 16.918], [7.503, 2.285, 16.905], [7.342, 7.495, 16.913], [2.148, 0.513, 17.005], [2.305, 5.745, 16.948], [6.882, 0.704, 17.032], [6.663, 5.929, 17.042], [4.792, 3.402, 18.736], [2.239, 2.734, 19.155], [9.638, 1.904, 19.004], [7.117, 0.65, 19.066], [6.321, 5.823, 19.032], [2.65, 5.393, 18.985], [0.141, 4.556, 19.295], [7.518, 3.494, 18.936], [6.791, 8.531, 18.963], [4.195, 8.695, 18.758], [1.618, 7.9, 19.024], [9.098, 7.016, 18.919], [4.48, 0.743, 19.495], [1.953, 10.567, 19.029], [9.333, 9.647, 19.164], [6.514, 2.619, 21.273], [3.877, 2.255, 21.43], [1.284, 1.373, 21.358], [8.619, 0.643, 21.334], [7.394, 5.469, 21.361], [4.713, 4.837, 21.06], [1.96, 4.272, 21.381], [9.144, 3.387, 21.401], [8.079, 8.293, 21.344], [5.424, 7.497, 21.2], [2.764, 6.918, 21.313], [9.993, 6.359, 21.316], [6.071, 10.258, 21.356], [3.443, 9.569, 21.266], [0.796, 9.117, 21.353], [8.203, 2.237, 23.536], [5.548, 1.535, 23.536], [2.892, 0.834, 23.536], [0.237, 0.132, 23.536], [8.867, 5.044, 23.536], [6.212, 4.342, 23.536], [3.556, 3.641, 23.536], [0.901, 2.939, 23.536], [9.531, 7.851, 23.536], [6.875, 7.15, 23.536], [4.22, 6.448, 23.536], [1.565, 5.746, 23.536], [7.539, 9.956, 23.536], [4.884, 9.255, 23.536], [2.228, 8.553, 23.536], [5.105, 3.173, 25.803], [2.45, 2.471, 25.803], [9.752, 1.769, 25.803], [7.097, 1.068, 25.803], [5.769, 5.98, 25.803], [3.114, 5.278, 25.803], [0.458, 4.576, 25.803], [7.76, 3.875, 25.803], [6.433, 8.787, 25.803], [3.777, 8.085, 25.803], [1.122, 7.383, 25.803], [8.424, 6.682, 25.803], [4.441, 0.366, 25.803], [1.786, 10.19, 25.803], [9.088, 9.489, 25.803]]}, "run_times": ["search of a film's placings with PET-MAD (188 atoms): 181 s on 16 vCPUs (Intel Xeon).", "r²SCAN+rVV10 relaxation of a slab, 5 runs (60 to 188 atoms): 79 to 1,786 s each on 16 vCPUs (AMD EPYC, Intel Xeon).", "r²SCAN+rVV10 levels of a slab (188 atoms): 409 s on 16 vCPUs (Intel Xeon)."]}